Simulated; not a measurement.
{"formula": "AgAu2Sn8", "space_group": "C2/m", "property": "optical response and colour of a metal", "method": {"name": "r²SCAN", "program": "dft", "known_error": "In our tests on 21 metals, its reflectance near 633 nm missed the measured one by 4 percentage points in the median, but by 19 to 28 in copper, TiN and AuAl₂, and in an earlier test by 38 in VN."}, "notes": ["The spectrum is that of independent particles, without local fields or spin–orbit coupling. The free electrons' damping isn't calculated, but taken as 0.1 eV. The transitions between bands are smeared by 0.1 eV, and their lifetimes, which would smooth peaks and dips, are left out.", "A reflectance is a flat surface's at normal incidence, and the colour is that of its mirror reflection in daylight. They and ε are means over polarisations. The film is free-standing and has that mean ε, and the sunlight is AM1.5G. The sphere is far smaller than the wavelength, and a value for a range is a mean over photon energy.", "The lowest plasmon is taken as the first energy at which ε₁ rises through zero with an ε₂ under 2, or under 5 if that zero is sharp. The strongest peak of energy loss can lie far higher. Over 8 eV ε₁ often grazes zero, so the plasmon can be many eV wide, and another zero could have counted. Its energy hasn't been tested against measurement.", "The remaining notes are on the crystal's structure and ground state.", "r²SCAN puts grey tin, the reference for Sn, about 0.1 eV per atom too far below white tin, the metal (against the real difference in Mehl et al., arXiv:2010.07168). So a metal's formation energy can be about 0.1 eV too high for each Sn atom, as our fit to measured intermetallics also finds, with a wide scatter. That changes its energy above the hull only where elemental Sn is a competing phase."], "structure": {"cell": {"a": 19.546, "b": 4.213, "c": 6.748, "beta": 97.66}, "sites": [["Ag", "2a", 0, 0, 0], ["Au", "4i", 0.3274, 0, 0.3366], ["Sn", "4i", 0.0918, 0, 0.4219], ["Sn", "4i", 0.1472, 0, 0.9749], ["Sn", "4i", 0.2757, 0, 0.7104], ["Sn", "4i", 0.467, 0, 0.2663]], "relaxed_in": "r²SCAN", "starting_structure": "a calculated one from the Alexandria database"}, "values": {"unscreened_plasma_energy_of_free_electrons_eV": 5.89, "least_unscreened_plasma_energy_over_polarisations_eV": 5.13, "polarisation_of_plasmon_and_onset": "in the direction in which the crystal conducts best", "lowest_plasmon_eV": 12.55, "interband_onset_eV": null, "reflectance_percent": {"450 nm": 78, "550 nm": 78, "633 nm": 78, "650 nm": 78}, "permittivity_at_633_nm": {"ε1": -27, "ε2": 29}, "interband_ε2": {"0.5 eV": 169, "0.75 eV": 102, "1 eV": 76, "1.25 eV": 54, "1.5 eV": 41, "2 eV": 27, "3 eV": 11, "5 eV": 3.1}, "plasmonic_quality_−ε1/ε2_at_633_nm": 0.94, "colour_CIELAB": {"L*": 91, "a*": 0, "b*": 0, "C*": 0}, "sunlight_absorbed_by_an_opaque_piece_percent": 20, "daylight_through_a_10_nm_film_percent": 13, "width_of_hyperbolic_range_eV": 0.0, "absorption_of_a_small_sphere_in_water_um2_per_um3": {"400 to 700 nm": 7.6, "700 to 1350 nm": 2.0}, "mean_interband_ε2_from_800_to_2500_nm": 82}, "ground_state": {"method": "r²SCAN", "program": "dft", "energy_above_hull_meV_per_atom": 135, "magnetic_order": "none"}, "notes_on_the_results": {"notes": ["The free electrons' plasma energy is 5.89 eV (6.5 along b, 6.0 at 34° from c and 5.1 at 27° from a). The plasmon is given for light polarised in the direction in which the crystal conducts best. With the transitions between bands, the lowest plasmon lies at 12.55 eV, where that polarisation's ε₁ rises through zero and ε₂, with the free electrons' part, is 0.62.", "For light polarised in the direction in which the crystal conducts best, the ε₂ of the transitions between bands is already over 1 at 0.3 eV, the lowest energy that is looked at, so no onset is given. A clear window, in which it stays under 1 just above the plasmon, is looked for only where the plasmon lies under 5 eV.", "At 633 nm, depending on the polarisation, the reflectance runs from 74 to 82%, a contrast of 8 points.", "The absorption of a small sphere of it in water has no strong, clear peak between 0.5 and 5 eV, but rises to 135 μm² per μm³ by 5 eV. The sphere's plasmon needs ε₁ near −3.5 and a small ε₂."]}, "run_times": {"this_property": ["r²SCAN single point with independent-particle optics (11 atoms, 240 k-points, 120-point k-mesh for the optics, 164 bands, k·p interpolation between the k-points): 27 s on 16 vCPUs (AMD EPYC)."]}}